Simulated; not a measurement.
{"formula": "PbHfO3", "space_group": "Pbam", "property": "the thermal expansion, the Grüneisen parameter, and the volume and bulk modulus when warm", "method": {"name": "quasi-harmonic phonons, starting from the crystal as relaxed in r²SCAN", "program": "The DFT code; the learned potential PET-OMAD; the learned potential PET-MAD; the learned potential PET-OMat", "settings": {"functional": "r2SCAN", "axes": false}, "run_in": "r²SCAN", "by_quantity": ["bulk modulus: r²SCAN, Reuss's bound at 300 K", "Grüneisen parameter: r²SCAN, quasi-harmonic to first order, at 300 K", "heat capacity: r²SCAN, quasi-harmonic to first order, at constant pressure, with the electrons' part, if any, at 300 K", "linear thermal expansion: r²SCAN, quasi-harmonic to first order, at 300 K; a mean over directions", "mean linear thermal expansion: r²SCAN, quasi-harmonic to first order; a mean over directions"], "in_general": "Phonons at a few wavevectors are calculated with the crystal pulled and pushed, after relaxing it in the chosen functional. Grüneisen's relation gives the expansion, at the volume of 0 K. Further anharmonicity and magnetic disorder are left out. For 50 simple crystals at 300 K, PBEsol and r²SCAN were typically 5–10% off measurement, and one time in ten a quarter off (Adachi, 2009; Corruccini and Gniewek, 1961; others). The DFT code gives the forces and stresses. Our own scripts take the compliance and the phonons by finite differences, and sum over the modes. Learned potentials, on structures that they relaxed, usually guide the choice of wavevectors and swelling.", "caveats": ["Learned potentials only chose its wavevectors and screened its stability.", "Here the full approximation takes each frequency as a straight line in the strain. In our test on seven cubic crystals, a fifth to a third of its rise over the first-order value came from that simplification.", "This first-order formula was chosen here over the full quasi-harmonic one because it matched measured expansions better, and this crystal may have been among those compared."]}, "caution": "Some of these results are doubtful; see the notes after them.", "structure": {"cell": {"a": 5.87, "b": 11.734, "c": 8.187}, "sites": [["Pb", "4g", 0.2062, 0.1301, 0], ["Pb", "4h", 0.1994, 0.1246, 0.5], ["Hf", "8i", 0.2413, 0.3762, 0.2504], ["O", "4e", 0, 0, 0.2927], ["O", "4f", 0, 0.5, 0.2683], ["O", "4g", 0.2039, 0.9017, 0], ["O", "4h", 0.2273, 0.8465, 0.5], ["O", "8i", 0.0286, 0.2394, 0.2221]], "relaxed_in": "r²SCAN", "starting_structure": "a measured one from the Crystallography Open Database"}, "values": {"mean_linear_thermal_expansion_at_300_K_by_r²SCAN_in_10⁻⁶/K": 5.6, "mean_linear_thermal_expansion_from_300_to_1000_K_by_r²SCAN_in_10⁻⁶/K": 6.4, "mean_Grüneisen_parameter_at_300_K_by_r²SCAN": 0.9, "thermal_pressure_coefficient_at_300_K_by_r²SCAN_in_MPa/K": 2.21, "Reuss_bulk_modulus_at_300_K_by_r²SCAN_in_GPa": "127.5 (and 133.5 at 0 K without vibrations)", "heat_capacity_at_constant_pressure_at_300_K_by_r²SCAN_in_J/(K·mol_of_atoms)": 21.0, "volume_at_300_K_with_vibrations_by_r²SCAN_in_Å³_per_atom": "14.2 (and 14.10 without them)", "mean_linear_thermal_expansion_at_300_K_in_the_full_quasi-harmonic_approximation_by_r²SCAN_in_10⁻⁶/K": 6.0, "share_of_the_positive_part_of_the_expansion_at_300_K_that_modes_with_a_negative_Grüneisen_parameter_cancel_by_r²SCAN_in_%": 15}, "notes_on_the_results": {"notes": ["Thermal expansion, quasi-harmonic to first order, in the DFT code with r²SCAN. The phonons are frozen waves at 4 special wavevectors, in supercells of up to 80 atoms, with the crystal pulled and pushed by up to 0.8%. As a check, a set that samples the zone more coarsely (2 special wavevectors, in supercells of up to 80 atoms) gives a mean coefficient of 5.8 × 10⁻⁶/K and a mean Grüneisen parameter of 0.93. Both sets were chosen by the learned potentials PET-OMAD and PET-OMat, which give 5.1 and 6.3 × 10⁻⁶/K for the mean coefficient, on structures that the potentials relaxed and DFT didn't.", "At 300 K the mean linear coefficient is 5.6 × 10⁻⁶/K. The mean coefficient is 3.8 at 100 K, 4.9 at 200 K, 6.1 at 400 K, 6.3 at 500 K, 6.5 at 700 K, 6.7 at 1000 K and 6.7 at 1300 K, and averages 6.4 from 300 to 1000 K. The modes and the stiffness are kept as at 0 K, so a real crystal's coefficient usually rises further when hot.", "At 300 K the coefficient is the mean Grüneisen parameter, 0.90, times the heat capacity, 2.46 J/(K cm³), over three times the bulk modulus, 130.5 GPa by Reuss's bound, all at the volume that zero-point motion gives at 0 K. The first two multiply to the thermal pressure coefficient, by which the pressure rises at fixed volume: 2.21 MPa/K. The full quasi-harmonic approximation, which lets the crystal soften as it swells, gives 6.0 × 10⁻⁶/K, and in insulators tends to overshoot. Here the full approximation takes each frequency as a straight line in the strain. In our test on seven cubic crystals, a fifth to a third of its rise over the first-order value came from that simplification.", "The lowest third of the modes, at 80 cm⁻¹ on average and with 56% of their kinetic energy on Pb, have a Grüneisen parameter of 1.43, and add 3.5 × 10⁻⁶/K to the mean coefficient. For the middle third (223 cm⁻¹, 68% on O) those are 0.31 and 0.7, and for the highest (507 cm⁻¹, 98% on O) 0.92 and 1.4. In the coarser set of wavevectors the parameters differ from these by up to 0.11, and the frequencies by up to 2%. Modes with a negative Grüneisen parameter cancel 15% of what the rest adds. In the coarser set that share is 13%.", "Zero-point motion changes the static crystal's volume by +0.37%, and warming to 300 K by a further +0.37%, which makes 14.20 Å³ per atom. That takes the bulk modulus from the static crystal's 133.5 GPa to 127.5. The heat capacity at 300 K is 21.0 J/(K·mol of atoms) at constant volume, and 21.0 at constant pressure.", "The calculated modes' frequencies follow, in cm⁻¹ at the volume of 0 K, with each one's Grüneisen parameter under an even pressure in brackets. At q = (0, 1/2, 0), which stands for 25.0% of the zone: 2 × 31 (3.30), 2 × 36 (1.04), 2 × 43 (5.63), 2 × 45 (4.35), 2 × 51 (−1.45), 2 × 57 (2.55), 2 × 59 (3.18), 2 × 61 (1.47), 2 × 65 (2.54), 2 × 69 (−0.24), 2 × 72 (0.24), 2 × 72 (3.33), 2 × 77 (0.21), 2 × 93 (−4.15), 2 × 102 (−0.14), 2 × 104 (1.10), 2 × 114 (1.10), 2 × 120 (−1.51), 2 × 128 (0.84), 2 × 136 (−1.07), 2 × 158 (−1.65), 2 × 164 (1.46), 2 × 170 (1.63), 2 × 182 (1.83), 2 × 183 (−0.12), 2 × 193 (0.33), 2 × 197 (0.83), 2 × 207 (0.83), 2 × 209 (0.20), 2 × 217 (−0.15), 2 × 220 (−0.25), 2 × 229 (0.13), 2 × 238 (−0.31), 2 × 245 (0.82), 2 × 247 (0.79), 2 × 261 (−1.85), 2 × 267 (0.12), 2 × 284 (−0.05), 2 × 284 (0.39), 2 × 298 (0.79), 2 × 302 (−0.86), 2 × 321 (−0.48), 2 × 330 (0.22), 2 × 338 (−0.32), 2 × 391 (0.55), 2 × 398 (1.18), 2 × 415 (0.67), 2 × 425 (0.50), 2 × 487 (2.26), 2 × 500 (1.48), 2 × 512 (1.43), 2 × 523 (1.55), 2 × 534 (2.04), 2 × 552 (2.06), 2 × 560 (1.95), 2 × 588 (1.11), 2 × 676 (1.38), 2 × 721 (1.11), 2 × 761 (0.78), 2 × 789 (0.92). At q = (0, 1/2, 1/2), which stands for 25.0% of the zone: 2 × 34 (7.15), 2 × 36 (5.08), 2 × 46 (4.05), 2 × 48 (−1.22), 2 × 52 (1.23), 2 × 55 (0.92), 2 × 59 (2.78), 2 × 59 (1.70), 2 × 67 (0.55), 2 × 69 (0.49), 2 × 73 (2.10), 2 × 74 (0.57), 2 × 87 (0.34), 2 × 91 (−1.98), 2 × 112 (0.67), 2 × 115 (0.38), 2 × 121 (0.77), 2 × 122 (0.29), 2 × 130 (−0.61), 2 × 155 (0.08), 2 × 161 (0.82), 2 × 163 (0.96), 2 × 173 (−2.60), 2 × 181 (1.66), 2 × 185 (1.48), 2 × 190 (0.50), 2 × 203 (0.14), 2 × 206 (−0.05), 2 × 210 (−0.50), 2 × 217 (1.30), 2 × 218 (−0.74), 2 × 224 (0.77), 2 × 228 (−0.45), 2 × 230 (0.43), 2 × 237 (0.05), 2 × 241 (0.46), 2 × 264 (0.11), 2 × 269 (−0.23), 2 × 273 (−0.87), 2 × 300 (−0.57), 2 × 322 (0.09), 2 × 324 (−0.40), 2 × 329 (0.59), 2 × 339 (0.09), 2 × 396 (0.93), 2 × 400 (0.65), 2 × 414 (0.65), 2 × 417 (0.49), 2 × 499 (2.06), 2 × 501 (2.00), 2 × 526 (1.78), 2 × 536 (1.84), 2 × 544 (1.97), 2 × 548 (1.72), 2 × 567 (1.33), 2 × 581 (1.36), 2 × 691 (0.93), 2 × 701 (1.36), 2 × 772 (0.83), 2 × 776 (0.94). At q = (1/2, 1/2, 0), which stands for 25.0% of the zone: 2 × 36 (2.98), 2 × 40 (5.97), 2 × 45 (6.29), 2 × 46 (0.97), 2 × 50 (1.96), 2 × 56 (3.16), 2 × 57 (2.45), 2 × 61 (3.30), 2 × 62 (−1.26), 2 × 69 (0.37), 2 × 76 (0.22), 2 × 86 (0.76), 2 × 91 (0.90), 2 × 94 (0.29), 2 × 114 (1.09), 2 × 116 (−0.67), 2 × 123 (0.83), 2 × 124 (−0.55), 2 × 132 (−0.04), 2 × 138 (1.16), 2 × 152 (−0.08), 2 × 161 (1.54), 2 × 164 (0.65), 2 × 174 (1.04), 2 × 174 (0.35), 2 × 188 (1.73), 2 × 211 (1.14), 2 × 213 (0.25), 2 × 222 (0.45), 2 × 223 (−0.07), 2 × 229 (−0.13), 2 × 232 (0.28), 2 × 237 (0.64), 2 × 252 (0.20), 2 × 261 (0.89), 2 × 266 (−0.06), 2 × 275 (0.46), 2 × 286 (0.53), 2 × 295 (−0.54), 2 × 304 (0.09), 2 × 305 (−0.75), 2 × 305 (0.55), 2 × 310 (−0.56), 2 × 332 (0.26), 2 × 404 (0.19), 2 × 413 (0.15), 2 × 426 (0.29), 2 × 439 (0.35), 2 × 479 (2.43), 2 × 505 (1.57), 2 × 508 (2.09), 2 × 508 (1.49), 2 × 528 (1.92), 2 × 542 (1.72), 2 × 555 (2.02), 2 × 588 (1.19), 2 × 682 (1.61), 2 × 746 (0.60), 2 × 752 (1.19), 2 × 774 (0.81). At q = (1/2, 1/2, 1/2), which stands for 25.0% of the zone: 2 × 36 (7.28), 2 × 42 (7.75), 2 × 42 (4.33), 2 × 43 (3.14), 2 × 52 (2.70), 2 × 55 (1.02), 2 × 57 (3.24), 2 × 61 (2.84), 2 × 66 (−0.09), 2 × 66 (−0.86), 2 × 70 (−0.24), 2 × 73 (−0.04), 2 × 115 (2.07), 2 × 116 (1.15), 2 × 121 (0.08), 2 × 122 (−1.74), 2 × 127 (0.44), 2 × 135 (−0.50), 2 × 140 (0.97), 2 × 141 (2.23), 2 × 161 (0.72), 2 × 163 (0.21), 2 × 163 (0.73), 2 × 164 (1.27), 2 × 185 (0.08), 2 × 189 (−0.45), 2 × 190 (0.08), 2 × 203 (1.38), 2 × 214 (0.49), 2 × 217 (0.50), 2 × 231 (0.59), 2 × 236 (0.55), 2 × 243 (0.08), 2 × 247 (−0.27), 2 × 250 (0.11), 2 × 250 (0.74), 2 × 279 (−0.40), 2 × 289 (0.51), 2 × 292 (0.01), 2 × 305 (0.00), 2 × 313 (−0.03), 2 × 316 (−0.25), 2 × 320 (0.31), 2 × 320 (0.04), 2 × 409 (0.50), 2 × 415 (0.25), 2 × 417 (0.16), 2 × 420 (0.57), 2 × 491 (2.30), 2 × 495 (2.21), 2 × 522 (2.03), 2 × 532 (1.82), 2 × 544 (1.59), 2 × 549 (1.89), 2 × 561 (1.07), 2 × 571 (1.47), 2 × 715 (1.24), 2 × 724 (1.41), 2 × 758 (0.64), 2 × 761 (0.79). Here q is in the reciprocal axes of the conventional cell.", "In DFT the crystal is stable at the wavevectors that were calculated, near the volume that zero-point motion gives it. It is stable throughout the zone in the learned potentials PET-OMAD and PET-OMat, on structures that the potentials relaxed and DFT didn't. But in the learned potential PET-MAD, which relaxes the structure in place of DFT, the crystal has an imaginary mode of 35i cm⁻¹ at rest or under a slight strain. None of the distortions that DFT tried, frozen in with nothing relaxed, lowers its energy noticeably. If it has a very soft mode after all, DFT's wavevectors miss what that adds. Left out are defects, melting and other changes of phase, and any anharmonicity beyond the modes' shift with strain."], "on_the_method": {"caveats": ["In DFT the crystal is stable at the wavevectors that were calculated, near the volume that zero-point motion gives it. It is stable throughout the zone in the learned potentials PET-OMAD and PET-OMat, on structures that the potentials relaxed and DFT didn't. But in the learned potential PET-MAD, which relaxes the structure in place of DFT, the crystal has an imaginary mode of 35i cm⁻¹ at rest or under a slight strain."]}}, "run_times": {"this_calculation": ["The learned potential PET-OMAD, relaxation, and quasi-harmonic phonons in supercells (40-atom unit cell): 1.9 min on 16 vCPUs (Intel Xeon).", "The learned potential PET-MAD, relaxation, and quasi-harmonic phonons in supercells (40-atom unit cell): 3.1 min on 16 vCPUs (AMD EPYC).", "The learned potential PET-OMat, relaxation, and quasi-harmonic phonons in supercells (40-atom unit cell): 2.4 min on 16 vCPUs (AMD EPYC).", "The learned potential PET-MAD, search for soft phonons and shears in small supercells, with nothing relaxed (40-atom unit cell, 8 irreducible q-points): 3.6 min on 4 vCPUs (AMD EPYC).", "The learned potential PET-OMat, search for soft phonons and shears in small supercells, with nothing relaxed (40-atom unit cell, 8 irreducible q-points): 2.3 min on 4 vCPUs (AMD EPYC).", "r²SCAN single point, 175 runs: from 13 s (40 atoms, 54 k-points) to 5.2 min (80 atoms, 18 k-points) on 16 vCPUs, summing to 4.8 h.", "Together these used 79 vCPU-hours."]}}